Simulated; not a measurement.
{"formula": "La4YGa5", "space_group": "P4/mmm", "property": "electric field gradients and quadrupole couplings", "method": {"name": "r²SCAN", "program": "dft", "known_error": "In our tests on 74 crystals, 83 quadrupole couplings of various elements lay typically 10% from the measured ones, and within 25% four times in five, though small ones can be far off."}, "notes": ["The gradients are for atoms at rest. Vzz is the tensor's principal value of largest size. A coupling is the size of eQVzz/h, for the isotope's tabulated quadrupole moment Q (Stone, IAEA, INDC(NDS)-0833, 2021). A site's number counts its element's sites in the structure's order."], "caution": "Some of these results are doubtful; see the notes after them.", "values": {"sites": {"La1": {"Vzz_1e21_V_per_m2": -2.68, "asymmetry": 0.0, "isotope": "139La", "quadrupole_coupling_size_MHz": 13.4, "highest_NQR_line_MHz": 2.86}, "La2": {"Vzz_1e21_V_per_m2": -1.96, "asymmetry": 0.0, "isotope": "139La", "quadrupole_coupling_size_MHz": 9.78, "highest_NQR_line_MHz": 2.1}, "Y": {"Vzz_1e21_V_per_m2": 2.99, "asymmetry": 0.0}, "Ga1": {"Vzz_1e21_V_per_m2": -0.73, "asymmetry": 0.0, "Vzz_axis": "along c", "isotope": "69Ga", "quadrupole_coupling_size_MHz": 3.03, "highest_NQR_line_MHz": 1.52}, "Ga2": {"Vzz_1e21_V_per_m2": 0.54, "asymmetry": 0.0, "Vzz_axis": "along c (towards a neighbouring Ga)", "isotope": "69Ga", "quadrupole_coupling_size_MHz": 2.24, "highest_NQR_line_MHz": 1.12}, "Ga3": {"Vzz_1e21_V_per_m2": -1.15, "asymmetry": 0.0, "Vzz_axis": "along c", "isotope": "69Ga", "quadrupole_coupling_size_MHz": 4.74, "highest_NQR_line_MHz": 2.37}}}, "structure": {"cell": {"a": 3.719, "c": 18.765}, "sites": [["La", "2g", 0, 0, 0.1928], ["La", "2g", 0, 0, 0.3978], ["Y", "1a", 0, 0, 0], ["Ga", "1d", 0.5, 0.5, 0.5], ["Ga", "2h", 0.5, 0.5, 0.086], ["Ga", "2h", 0.5, 0.5, 0.295]], "relaxed_in": "r²SCAN", "starting_structure": "a calculated one from the Alexandria database"}, "ground_state": {"method": "r²SCAN", "program": "dft", "energy_above_hull_meV_per_atom": 74, "magnetic_order": "none"}, "notes_on_the_results": {"notes": ["At Ga2, a coarser mesh of k-points changes the gradient by 8%.", "By Löwdin's projections, Ga1's p orbital along the axis of Vzz holds 0.72 electrons, and the two across it 0.70 each on average; Ga2's p orbital along the axis of Vzz holds 0.72 electrons, and the two across it 0.76 each on average; Ga3's p orbital along the axis of Vzz holds 0.73 electrons, and the two across it 0.70 each on average. These counts move charge from anions to cations, so they compare only between sites with like neighbours, and to about 0.03 electron. In our tests an imbalance of under 0.2 electron followed the gradient poorly.", "At La1, La2 and Y, a coarser mesh of k-points may change the gradient by up to a quarter, or by 0.04 × 10²¹ V/m² where it is small."]}, "run_times": {"this_property": ["r²SCAN single point with electric field gradients, 2 runs (10 atoms): 14 s (864 k-points) and 18 s (1,452 k-points) on 16 vCPUs (AMD EPYC).", "r²SCAN single point (10 atoms, 507 k-points): 30 s on 4 vCPUs (AMD EPYC).", "Together these used 11 vCPU-minutes."]}}